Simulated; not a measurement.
{"formula": "Hf3NiSb7", "space_group": "Pnma", "property": "surface energy and work function", "of": {"face": "(1 0 0)", "termination": "Sb, with Sb at 0.27 Å and Ni at 0.69 Å beneath it as cut"}, "method": {"name": "r²SCAN on a slab", "program": "dft", "known_error": "In our r²SCAN tests, work functions were 0.2 eV too low on average and up to 0.7 (37 faces of 16 crystals), and five elements' mean surface energies within 21% of measurement; compounds' are untested."}, "notes": ["The slab has no spin, so any moment that Ni would take up at the face is left out.", "The surface stress is rough: in our test on one face of a metal, it went from 0.8 to 1.9 N/m with the mesh and the thickness.", "The cut breaks 10.5 Hf–Sb (2.99 to 3.13 Å) and 3.5 Ni–Sb (2.69 Å) bonds per nm², for the two new faces together.", "The slab is bare and stoichiometric. A learned potential (PET-OMat) chose its cut and starting positions, from which r²SCAN relaxed it. A reconstruction may have been missed, and no other thickness was tried.", "The values leave out spin–orbit coupling."], "values": {"surface_energy_J_per_m2": 0.82, "work_function_eV": 4.97, "tensile_surface_stress_averaged_over_directions_N_per_m": 2.5, "outer_atoms_move_out_from_slab_middle_A": {"Sb": 0.01}}, "structure": {"cell": {"a": 17.421, "b": 3.942, "c": 14.437}, "sites": [["Hf", "4c", 0.1073, 0.25, 0.0894], ["Hf", "4c", 0.1294, 0.25, 0.5294], ["Hf", "4c", 0.1527, 0.25, 0.8094], ["Ni", "4c", 0.062, 0.25, 0.3114], ["Sb", "4c", 0.2103, 0.25, 0.3148], ["Sb", "4c", 0.2525, 0.25, 0.978], ["Sb", "4c", 0.2722, 0.25, 0.6456], ["Sb", "4c", 0.4081, 0.25, 0.1749], ["Sb", "4c", 0.4291, 0.25, 0.4397], ["Sb", "4c", 0.4623, 0.25, 0.9232], ["Sb", "4c", 0.4777, 0.25, 0.7029]], "relaxed_in": "r²SCAN", "starting_structure": "a calculated one from the Materials Project", "slab": {"atoms": 44, "thickness_A": 17.4, "surface_cell": {"a": 3.94, "b": 14.44, "gamma": 90.0}}}, "ground_state": {"method": "r²SCAN", "program": "dft", "energy_above_hull_meV_per_atom": 28, "magnetic_order": "none"}, "run_times": {"this_property": ["The learned potential PET-OMat, first guess at the structure, which DFT may not use (44 atoms): 15 s on 4 vCPUs (AMD EPYC).", "The learned potential PET-OMat, screening and relaxations of candidate slabs, 3 runs (at most 112 atoms): from 92 s (1 face) to 4.2 min (6 faces) on 16 vCPUs, summing to 7.4 min.", "r²SCAN relaxation in a fixed cell, 3 runs (44 atoms, cell with vacuum, 6 steps): from 86 s (30 k-points) to 2.5 min (20 k-points) on 16 vCPUs (Intel Xeon), summing to 6.5 min.", "r²SCAN single point, 6 runs (44 atoms): from 2.2 min (252 k-points) to 7.0 min (56 k-points, cell with vacuum) on 16 vCPUs (Intel Xeon), summing to 20 min.", "Together these used 9.1 vCPU-hours.", "These runs were for 3 cuts of its faces together."]}}